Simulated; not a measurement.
{"formula": "La3Ir2Ga9", "space_group": "Immm", "property": "relaxed structure and formation energy", "method": {"name": "r²SCAN", "program": "dft", "known_error": "On alloys and other crystals with few anions or none in our tests, it missed measured formation enthalpies by 0.05 eV per atom and volumes by 1.5% on average. Its competing phases and elements may have used any of our builds. Put on one zero, their energies agreed within 0.13 meV per atom in nine of ten, but about one magnetic run in fifty ended in another state."}, "notes": ["DFT took every step of the relaxation. No distortion of lower symmetry was looked for, except any that an order of spins or orbitals brings, so the crystal may be unstable against one.", "The values with spin–orbit coupling rest on a further run, with no atom moved. All the others leave it out.", "The hull is built from a list of measured and predicted phases of these elements, in the same method. Most of those were relaxed by a learned potential and then loosely by DFT, which in a few left the potential's cell as it was.", "In our tests the cohesive energies of 22 transition metals missed by 0.4 eV per atom on average, and a compound carries its elements' errors in proportion.", "The states at the Fermi level are averaged over about 0.1 eV.", "A label such as La1 counts that element's sites, in the structure's order.", "The formation energy is relative to double hcp La, fcc Ir and α-Ga.", "Our list of phases has no other structure of this formula, so none was compared."], "caution": "Some of these results are doubtful; see the notes after them.", "values": {"formation_energy_eV_per_atom": -0.669, "energy_above_hull_meV_per_atom": 100, "cohesive_energy_eV_per_atom": 4.35, "band_gap_eV": 0.0, "states_at_fermi_level_per_eV_per_atom": 0.42, "unenhanced_sommerfeld_coefficient_mJ_per_K2_per_mol_of_atoms": 1.0, "density_g_per_cm3": 8.74, "volume_Å3_per_atom": 19.39, "magnetic_order": "none", "formation_energy_with_spin_orbit_eV_per_atom": -0.665, "band_gap_with_spin_orbit_eV": 0.0, "states_at_fermi_level_with_spin_orbit_per_eV_per_atom": 0.45, "dimensions_of_bonding": 3, "is_polar": false, "nearest_neighbours_Å": {"Ir–Ga": 2.56, "Ga–Ga": 2.63, "La–Ga": 3.16, "La–Ir": 3.16}, "neighbours": {"La1": "12 Ga (4 at 3.19 and 8 at 3.28 Å), 4 Ir at 3.57 Å and 2 La at 3.98 Å", "La2": "2 Ir at 3.16 Å, 14 Ga (10 at 3.16 to 3.21 and 4 at 3.60 to 3.64 Å) and 1 La at 3.98 Å", "Ir": "8 Ga (2 at 2.56, 4 at 2.70 and 2 at 3.01 Å) and 4 La (2 at 3.16 and 2 at 3.57 Å)", "Ga1": "4 Ga at 2.70 Å, 4 Ir at 3.01 Å and 4 La at 3.21 Å [distorted cuboctahedron]", "Ga2": "4 Ga (2 at 2.63, 1 at 2.70 and 1 at 2.79 Å), 2 Ir at 2.70 Å and 4 La (2 at 3.16, 1 at 3.19 and 1 at 3.64 Å) [1 more Ga at 3.22 Å]", "Ga3": "1 Ir at 2.56 Å, 4 Ga (2 at 2.63, 1 at 2.67 and 1 at 2.79 Å) and 5 La (2 at 3.18, 2 at 3.28 and 1 at 3.60 Å)"}, "lowest_mixture_of_other_formulas": [{"formula": "La2Ir3Ga9", "space_group": "Cmcm", "share_of_atoms": 0.583, "formation_energy_eV_per_atom": -0.731, "structure_is_by_analogy": true}, {"formula": "LaGa2", "space_group": "P6/mmm", "share_of_atoms": 0.357, "formation_energy_eV_per_atom": -0.819, "structure_is_from": "the Materials Project"}, {"formula": "La2Ir3Ga5", "space_group": "Ibam", "share_of_atoms": 0.059, "formation_energy_eV_per_atom": -0.831, "structure_is_from": "Alexandria"}], "energy_above_that_mixture_meV_per_atom": 100, "lower_form_from_a_second_start": {"space_group": "Immm", "cell": {"a": 4.34, "b": 10.098, "c": 12.607}, "sites": [["La", "2a", 0, 0, 0], ["La", "4i", 0, 0, 0.3242], ["Ir", "4h", 0, 0.2354, 0.5], ["Ga", "2d", 0.5, 0, 0.5], ["Ga", "8l", 0, 0.28, 0.1208], ["Ga", "8l", 0, 0.3662, 0.3292]]}}, "structure": {"cell": {"a": 4.339, "b": 9.845, "c": 12.707}, "sites": [["La", "2a", 0, 0, 0], ["La", "4i", 0, 0, 0.3135], ["Ir", "4h", 0, 0.2118, 0.5], ["Ga", "2d", 0.5, 0, 0.5], ["Ga", "8l", 0, 0.28, 0.1268], ["Ga", "8l", 0, 0.3644, 0.3369]], "relaxed_in": "r²SCAN", "before_relaxation": {"source": "a guess, made by putting other elements into a known structure and scaling its cell", "space_group": "Immm", "cell": {"a": 4.385, "b": 9.79, "c": 12.836}, "sites": [["La", "2a", 0, 0, 0], ["La", "4i", 0, 0, 0.2992], ["Ir", "4h", 0, 0.1782, 0.5], ["Ga", "2d", 0.5, 0, 0.5], ["Ga", "8l", 0, 0.2821, 0.1341], ["Ga", "8l", 0, 0.364, 0.3456]]}}, "notes_on_the_results": {"notes": ["Started from a learned potential's guess instead, DFT relaxes the crystal into another form, with space group Immm and 19.73 Å³ per atom, which is 6 meV per atom lower, and which the energy above the hull doesn't count.", "Neighbours in that form: La1 has 12 Ga (4 at 3.21 and 8 at 3.34 Å) and 4 Ir at 3.44 Å. La2 has 10 Ga (2 at 3.10, 4 at 3.18 and 4 at 3.21 Å) and 2 Ir at 3.25 Å. Ir has 8 Ga (2 at 2.53, 4 at 2.66 and 2 at 3.22 Å) and 4 La (2 at 3.25 and 2 at 3.44 Å). Ga1 has 4 Ga at 2.69 Å, 4 La at 3.10 Å and 4 Ir at 3.22 Å [distorted cuboctahedron]. Ga2 has 2 Ir at 2.66 Å, 5 Ga at 2.69 to 3.05 Å and 3 La (2 at 3.18 and 1 at 3.21 Å). Ga3 has 1 Ir at 2.53 Å, 4 Ga (3 at 2.70 and 1 at 2.77 Å) and 4 La (2 at 3.21 and 2 at 3.34 Å).", "The other values and the later notes are of the crystal, and not of that form.", "No lower state came from starting with parallel or opposed spins."]}, "run_times": {"relaxation_and_ground_state": ["The learned potential PET-MAD, first guess at the structure, which DFT may not use (14 atoms): 19 s on 4 vCPUs (AMD EPYC).", "r²SCAN single point, 8 runs (14 atoms): from 13 s (135 k-points, light settings) to 33 s (40 k-points, spin-polarised) on 4 vCPUs (Intel Xeon), summing to 3.4 min.", "r²SCAN single point, 19 runs: from 5 s (14 atoms, 135 k-points, spin-polarised, light settings) to 34 s (28 atoms, 96 k-points, spin-polarised, light settings) on 16 vCPUs, summing to 5.4 min.", "r²SCAN relaxation, 3 runs (14 atoms): from 14 s (72 k-points, 7 steps) to 20 s (135 k-points, 7 steps) on 16 vCPUs (Intel Xeon), summing to 51 s.", "r²SCAN single point with band energies (14 atoms, 160 k-points, bands at 135 k-points): 47 s on 16 vCPUs (Intel Xeon).", "r²SCAN single point with density of states (14 atoms, 81 k-points, 648-point k-mesh for the density of states): 22 s on 16 vCPUs (Intel Xeon).", "r²SCAN+SOC single point with density of states (14 atoms, 81 k-points, 648-point k-mesh for the density of states): 61 s on 16 vCPUs (Intel Xeon).", "Together these used 2.5 vCPU-hours."]}}